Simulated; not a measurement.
{"molecule": "OsMe2", "what": "How dimethylosmium ionises, takes up an electron and breaks into ions, in the gas", "formula": "C2H6Os", "ligands": {"Me": "methyl"}, "about": "Each species is calculated as one molecule in vacuum, in its lowest form found. Molecules are chosen to fill series, and some have never been made.", "series": ["The ions of MMe2, in the gas", "The ions of OsX2, in the gas", "The ions of OsMeₙ, in the gas", "Ions by the loss of Me from MMe2, in the gas", "Ions by the loss of X from OsX2, in the gas", "Ions by the loss of Me from OsMeₙ, in the gas"], "method": {"program": "PySCF 2.15.1, with density fitting. Our own code converges most of its orbitals, by direct minimisation, moves the atoms, and does some of its sums in a faster order.", "structures": "Relaxed in ωB97X-D3(BJ) and def2-TZVP (def2-SVP on C and H past 12 atoms), with core potentials beyond Kr, and with diffuse s and p functions for an anion. Differences of its forces gave the harmonic vibrations. Hirshfeld's charges and spins rest on spherical, spin-restricted Hartree–Fock atoms in their ground configurations, with fractional fillings.", "search": "A neutral's shapes, conformers and spins were searched with the learned potential OrbMol-v2, and then with DFT. Each ion was relaxed in its likely spins, first in def2-SVP, from the neutral's structure, from forms that the potential proposed and, with up to 8 atoms, from stretched and bent ones. It's the lowest form that any start reached, even if its bonds changed. Other isomers weren't searched for, and may lie lower.", "energies": "Differences of single points on those structures, with all electrons and scalar relativity (X2C), in x2c-TZVPPall with diffuse s, p and d functions (on H, x2c-TZVPall with a diffuse s). Each electronic state is the lowest found in ωB97X-D3(BJ), and the other methods start from it. Open shells are unrestricted, and so is a singlet where that was found to lower it. The main method is ωB97M-V, whose VV10 term is added after convergence, and B2GP-PLYP is a double hybrid. Each species has the spin that is lowest in ωB97M-V, unless all three other functionals put another lower. PBE0, and r²SCAN more so, tend to spread a hole or an extra electron too widely, which makes such ions too stable. An anion counts only if it holds its electron, in ωB97M-V and at its own structure, since the energy of one that doesn't depends on the basis.", "CCSD(T)": "On BHandHLYP's determinant of the same state, in x2c-QZVPPall with diffuse s to f functions (on H, x2c-TZVPPall with diffuse s and p). The empty orbitals are cut to the natural ones with fillings over about 10⁻⁴, and MP2 adds the rest. The valence is correlated, with the outer core of groups 1 to 12 and the filled d shell of groups 13 and 14. It isn't extrapolated to a complete basis.", "shared_terms": "Every method's value includes the same spin–orbit shift, from two-component X2C with Boettger's screening, in a split-valence basis, with 30% exact and 70% non-collinear Slater exchange, whose spin part is scaled where a transition metal's spin would otherwise change. In tests that scaling itself lowered a state by up to 0.14 eV (2% of an ionisation energy), and which states had it isn't recorded. The shift can also miss much of a degenerate level's lowering, which matters most in small radicals of heavy metals. Adiabatic values and thresholds are for 0 K, with the same unscaled zero-point energies. Vertical ones have none. An affinity is positive where the anion lies below the neutral.", "neutrals_whose_search_was_refined_in_PBE0-D3(BJ)_in_dft": ["CH3"]}, "checks_against_measurements": ["On 24 measured vertical ionisation energies of transition metals' compounds (d⁰ and d¹⁰ halides and oxides, metallocenes and two carbonyls), ωB97M-V is off by a mean of 0.22 eV (2.3%), which passes the limit of 5% that was set beforehand, as do its trends. It had no case like this one, so this counts as unchecked.", "On 23 measured adiabatic ionisation energies of transition metals' compounds (small oxides, carbonyls, Cp compounds and three monofluorides), ωB97M-V is off by a mean of 0.22 eV (2.9%), which passes the limit of 5% that was set beforehand, as do its trends. It had no case like this one, so this counts as unchecked.", "On 36 measured adiabatic electron affinities of transition metals' compounds (mostly oxides and carbonyls, with only two halides), ωB97M-V is off by a mean of 0.20 eV (9.8%), which passes the limit of 12% that was set beforehand, as do its trends. It had no case like this one, so this counts as unchecked.", "On 14 measured vertical detachment energies (two thirds of them of metal halides' closed-shell anions), ωB97M-V is off by a mean of 0.13 eV (2.7%), but that is too few to judge. It gave no value for 1 more. Its mean signed error is -2.0%, and its largest is 0.22 eV. Its differences between related molecules are 17% off, and 5 of the 5 that are clearly not zero have the right sign. The other methods' mean errors are PBE0-D3(BJ) 11.1% on 14, r²SCAN-D4 15.0% on 14, B2GP-PLYP-D3(BJ) 5.4% on 14, CCSD(T) 1.2% on 14.", "On 16 measured thresholds of dissociative ionisation (of halomethanes, three hydrides and three carbonyls), ωB97M-V is off by a mean of 0.25 eV (2.1%), which passes the limit of 3% that was set beforehand, as do its trends. It had no case like this one, so this counts as unchecked.", "Vertical affinities and the other thresholds have no check of their own."], "check_of_the_search": "120 of these molecules, of up to 25 atoms, were drawn at random and calculated again from other starts, with twice the search. Of 63 main-group ones, 59 kept their ionisation energies and adiabatic affinity within 0.05 eV (about 0.5% of an ionisation energy), and in 1 a value changed by over 0.2 eV or only one search found the ion. Of 57 with a transition metal, 54 kept their ionisation energies and adiabatic affinity within 0.05 eV (about 0.5% of an ionisation energy), and in none a value changed by over 0.2 eV or only one search found the ion.", "check_in_a_second_code": "Psi4 1.11 repeated ωB97M-V's single points for 56 small molecules drawn at random, from its own first guess and with no search for the electronic state. Of 99 adiabatic ionisation energies and affinities, 88 agree within 0.02 eV (about 0.2% of an ionisation energy, or 1% of an affinity), and 9 differ by over 0.1 eV. In 8 of those Psi4's total energies are the higher, as they would be if it stopped in a higher state. The median difference is 0.3 meV. ", "doubts": ["Some of these results are doubtful; see the notes after them."], "ionisation": {"vertical_ionisation_energy": {"eV": {"ωB97M-V": 7.51, "PBE0-D3(BJ)": 7.39, "r²SCAN-D4": 7.41, "B2GP-PLYP-D3(BJ)": 7.54, "CCSD(T)": 7.56}, "agreement": "They agree on its sign, and span 0.17 eV (2% of ωB97M-V's).", "of_which_eV": {"spin–orbit": 0.04}}, "adiabatic_ionisation_energy": {"eV": {"ωB97M-V": 7.49, "PBE0-D3(BJ)": 7.38, "r²SCAN-D4": 7.4, "B2GP-PLYP-D3(BJ)": 7.51, "CCSD(T)": 7.54}, "agreement": "They agree on its sign, and span 0.16 eV (2% of ωB97M-V's).", "of_which_eV": {"zero-point": 0.03, "spin–orbit": 0.06}}, "the_ion's_relaxation_from_the_neutral's_structure_in_ωB97M-V_eV": -0.07, "the_orbital_that_is_emptied_in_ωB97M-V": {"percent_on": {"Os 5d": 57, "Os 6s": 35, "C 2p": 4}, "rms_radius_Å": 1.5, "without_that_electron_it_is_a": "quartet"}}, "attachment": {"vertical_electron_affinity": {"eV": {"ωB97M-V": 0.62, "PBE0-D3(BJ)": 0.67, "r²SCAN-D4": 0.7, "B2GP-PLYP-D3(BJ)": 0.7, "CCSD(T)": 0.85}, "agreement": "They agree on its sign, and span 0.23 eV (37% of ωB97M-V's).", "of_which_eV": {"spin–orbit": -0.06}}, "adiabatic_electron_affinity": {"eV": {"ωB97M-V": 1.15, "PBE0-D3(BJ)": 0.97, "r²SCAN-D4": 0.86, "B2GP-PLYP-D3(BJ)": 1.02, "CCSD(T)": 1.2}, "agreement": "They agree on its sign, and span 0.34 eV (30% of ωB97M-V's).", "of_which_eV": {"zero-point": 0.09, "spin–orbit": -0.07}}, "anion's_vertical_detachment_energy": {"eV": {"ωB97M-V": 1.83, "PBE0-D3(BJ)": 1.91, "r²SCAN-D4": 1.97, "B2GP-PLYP-D3(BJ)": 1.97, "CCSD(T)": 1.95}, "agreement": "They agree on its sign, and span 0.14 eV (8% of ωB97M-V's).", "of_which_eV": {"spin–orbit": 0.07}}, "the_ion's_relaxation_from_the_neutral's_structure_in_ωB97M-V_eV": -0.44, "the_extra_electron's_orbital_in_the_relaxed_anion_in_ωB97M-V": {"percent_on": {"Os 5d": 99}, "rms_radius_Å": 1.2, "without_that_electron_it_is_a": "quintet"}}, "breaking": {"a_threshold_is": "The least energy that an electron has to bring, for two parts at rest in their lowest forms. An ion can appear later than that, since no barrier or rate of breaking is calculated, and attachment happens only at the molecule's resonances, which aren't calculated either. A negative threshold means that the step gives out energy. To break a bond into neutrals or an ion pair, an electron usually has to excite the molecule first, which can take several eV more than the energy given. Only the breaks that are listed were calculated, and another, such as one within a ligand or the loss of H2 or HX, may need less.", "breaks": [{"parts": [{"species": "OsMe", "name": "methylosmium", "spins": {"OsMe": "quartet", "OsMe⁺": "quintet", "OsMe⁻": "triplet"}, "in_ωB97M-V_eV": {"adiabatic ionisation energy": 7.84, "adiabatic electron affinity": 0.94}}, {"species": "CH3", "name": "methyl radical", "spins": {"CH3": "doublet", "CH3⁺": "singlet", "CH3⁻": "singlet"}, "in_ωB97M-V_eV": {"adiabatic ionisation energy": 9.74, "adiabatic electron affinity": 0.05}}], "thresholds": [{"bond dissociation energy at 0 K": "OsMe2 → OsMe + CH3", "eV": {"ωB97M-V": 2.69, "PBE0-D3(BJ)": 2.74, "r²SCAN-D4": 2.71, "B2GP-PLYP-D3(BJ)": 2.7, "CCSD(T)": 2.63}, "agreement": "They agree on its sign, and span 0.11 eV (4% of ωB97M-V's).", "of_which_eV": {"zero-point": -0.18, "spin–orbit": 0.02}}, {"dissociative ionisation": "e⁻ + OsMe2 → OsMe⁺ + CH3 + 2 e⁻", "eV": {"ωB97M-V": 10.53, "PBE0-D3(BJ)": 10.42, "r²SCAN-D4": 10.5, "B2GP-PLYP-D3(BJ)": 10.53, "CCSD(T)": 10.45}, "agreement": "They agree on its sign, and span 0.11 eV (1% of ωB97M-V's).", "of_which_eV": {"zero-point": -0.13, "spin–orbit": 0.08}, "dissociation_energy_of_OsMe2⁺_into_these_in_ωB97M-V_eV": 3.04}, {"dissociative ionisation": "e⁻ + OsMe2 → OsMe + CH3⁺ + 2 e⁻", "eV": {"ωB97M-V": 12.42, "PBE0-D3(BJ)": 12.73, "r²SCAN-D4": 12.86, "B2GP-PLYP-D3(BJ)": 12.48, "CCSD(T)": 12.44}, "agreement": "They agree on its sign, and span 0.44 eV (4% of ωB97M-V's).", "of_which_eV": {"zero-point": -0.13, "spin–orbit": 0.02}, "dissociation_energy_of_OsMe2⁺_into_these_in_ωB97M-V_eV": 4.93}, {"dissociative attachment": "e⁻ + OsMe2 → OsMe⁻ + CH3", "eV": {"ωB97M-V": 1.75, "PBE0-D3(BJ)": 1.71, "r²SCAN-D4": 1.63, "B2GP-PLYP-D3(BJ)": 1.75, "CCSD(T)": 1.52}, "agreement": "They agree on its sign, and span 0.23 eV (13% of ωB97M-V's).", "of_which_eV": {"zero-point": -0.17, "spin–orbit": -0.2}, "dissociation_energy_of_OsMe2⁻_into_these_in_ωB97M-V_eV": 2.9}, {"dissociative attachment": "e⁻ + OsMe2 → OsMe + CH3⁻", "eV": {"ωB97M-V": 2.63, "PBE0-D3(BJ)": 2.81, "r²SCAN-D4": 2.84, "B2GP-PLYP-D3(BJ)": 2.75, "CCSD(T)": 2.58}, "agreement": "They agree on its sign, and span 0.26 eV (10% of ωB97M-V's).", "of_which_eV": {"zero-point": -0.21, "spin–orbit": 0.02}, "dissociation_energy_of_OsMe2⁻_into_these_in_ωB97M-V_eV": 3.78}, {"ion pair": "e⁻ + OsMe2 → OsMe⁺ + CH3⁻ + e⁻", "eV": {"ωB97M-V": 10.48, "PBE0-D3(BJ)": 10.49, "r²SCAN-D4": 10.63, "B2GP-PLYP-D3(BJ)": 10.58, "CCSD(T)": 10.4}, "agreement": "They agree on its sign, and span 0.23 eV (2% of ωB97M-V's).", "of_which_eV": {"zero-point": -0.16, "spin–orbit": 0.08}}]}], "notes": ["In ωB97M-V the lowest dissociative ionisation here is e⁻ + OsMe2 → OsMe⁺ + CH3 + 2 e⁻, at 10.53 eV. It's the lowest in the other methods too.", "In ωB97M-V the lowest dissociative attachment here is e⁻ + OsMe2 → OsMe⁻ + CH3, at 1.75 eV. It's the lowest in the other methods too."]}, "structures": [{"species": "OsMe2", "spin": "triplet", "⟨S²⟩_in_ωB97M-V": 2.01, "spins_relaxed": ["singlet", "triplet", "quintet"], "electronic_energies_of_other_low_spins_over_this_one_eV": {"singlet": {"ωB97M-V": 0.39, "PBE0-D3(BJ)": 0.38, "r²SCAN-D4": 0.35, "B2GP-PLYP-D3(BJ)": 0.42, "note": "This is a mixture of spins (⟨S²⟩ is 0.99 in ωB97M-V), so the pure singlet's gap may differ much. It's probably about twice as large."}}, "starts_relaxed": {"by the learned potential": 42, "by DFT": 3}, "in_ωB97X-D3(BJ)": {"parts": [{"part": "Os", "count": 1, "Hirshfeld_charge_e": 0.16, "Hirshfeld_spin": 1.91}, {"part": "Me", "count": 2, "distances_Å": {"Os–C": 2.001}, "Hirshfeld_charge_e": -0.08, "Hirshfeld_spin": 0.05}], "angles_degrees": {"C–Os–C": [120]}, "zero_point_energy_eV": 1.89, "atoms_Å": "Os 0.000 0.000 0.000; C 1.948 -0.436 0.139; H 2.143 -1.477 0.402; H 2.356 -0.236 -0.871; H 2.442 0.226 0.858; C -1.217 -0.388 1.541; H -0.958 0.183 2.436; H -1.237 -1.456 1.776; H -2.222 -0.079 1.193"}}, {"species": "OsMe2⁺", "spin": "quartet", "⟨S²⟩_in_ωB97M-V": 3.77, "spins_relaxed": ["doublet", "quartet", "sextet"], "starts_relaxed": {"by the learned potential": 32, "by DFT": 5}, "in_ωB97X-D3(BJ)": {"parts": [{"part": "Os", "count": 1, "Hirshfeld_charge_e": 0.73, "Hirshfeld_spin": 2.81}, {"part": "Me", "count": 2, "distances_Å": {"Os–C": 1.994}, "Hirshfeld_charge_e": 0.14, "Hirshfeld_spin": 0.09}], "angles_degrees": {"C–Os–C": [108]}, "zero_point_energy_eV": 1.919, "atoms_Å": "Os 0.000 0.000 0.000; C 1.917 -0.414 0.360; H 1.996 -1.481 0.600; H 2.501 -0.181 -0.540; H 2.252 0.202 1.201; C -1.032 -0.367 1.666; H -0.651 0.289 2.457; H -0.894 -1.421 1.932; H -2.092 -0.157 1.475"}}, {"species": "OsMe2⁻", "spin": "quartet", "⟨S²⟩_in_ωB97M-V": 3.77, "spins_relaxed": ["doublet", "quartet", "sextet"], "electronic_energies_of_other_low_spins_over_this_one_eV": {"doublet": {"ωB97M-V": 0.37, "PBE0-D3(BJ)": 0.16, "r²SCAN-D4": 0.03, "B2GP-PLYP-D3(BJ)": 0.14}}, "starts_relaxed": {"by the learned potential": 32, "by DFT": 5}, "in_ωB97X-D3(BJ)": {"parts": [{"part": "Os", "count": 1, "Hirshfeld_charge_e": -0.18, "Hirshfeld_spin": 2.83}, {"part": "Me", "count": 2, "distances_Å": {"Os–C": 2.159}, "Hirshfeld_charge_e": -0.41, "Hirshfeld_spin": 0.08}], "angles_degrees": {"C–Os–C": [178]}, "zero_point_energy_eV": 1.803, "atoms_Å": "Os 0.000 0.000 0.000; C -1.097 -0.248 -1.843; H -1.009 -1.275 -2.229; H -0.733 0.428 -2.632; H -2.170 -0.041 -1.711; C 1.039 0.233 1.878; H 0.551 -0.330 2.688; H 2.079 -0.125 1.819; H 1.076 1.288 2.191"}}], "notes_on_the_results": {"doubts": ["The quintet of OsMe⁻ lies too close to its triplet to be sure of its spin.", "In the reference determinant of B2GP-PLYP-D3(BJ), OsMe⁻ is a mixture of spins (⟨S²⟩ is 2.32, against 2.00 for a pure triplet), which makes B2GP-PLYP-D3(BJ) less sure.", "In the reference determinant of B2GP-PLYP-D3(BJ), OsMe2⁻ at the neutral's structure is a mixture of spins (⟨S²⟩ is 0.97, against 0.75 for a pure doublet), which makes B2GP-PLYP-D3(BJ) less sure."]}, "run_times": ["search over shapes, conformers and spins, with the learned potential OrbMol-v2, 2 runs (5 to 9 atoms): 17 to 29 s each on 4 vCPUs (AMD EPYC).", "ωB97X-D3(BJ) relaxations of a neutral species, with its vibrations, and its single points in four functionals and with spin–orbit coupling, and its ions at that structure, its Hartree–Fock orbitals and its dipole in small fields, in PySCF, 3 runs (4 to 9 atoms): 35 to 1,494 s each on 4 vCPUs (AMD EPYC).", "CCSD(T) in a quadruple-zeta basis, in PySCF, 9 runs (5 to 9 atoms): 110 to 666 s each on 8 vCPUs (AMD EPYC).", "search over the ions' shapes, conformers and spins, with the learned potential OrbMol-v2, 3 runs (4 to 9 atoms): 24 to 57 s each on 4 vCPUs (AMD EPYC).", "ωB97X-D3(BJ) relaxations of a cation, with its vibrations, and its single points in four functionals and with spin–orbit coupling, in PySCF, 3 runs (4 to 9 atoms): 17 to 437 s each on 4 vCPUs (AMD EPYC).", "ωB97X-D3(BJ) relaxations of an anion, with its vibrations, and its single points in four functionals and with spin–orbit coupling, in PySCF, 3 runs (4 to 9 atoms): 29 to 1,217 s each on 4 vCPUs (AMD EPYC).", "CCSD(T) in a quadruple-zeta basis, in PySCF, 3 runs (4 atoms): 9 to 14 s each on 4 vCPUs (AMD EPYC)."]}